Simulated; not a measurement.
{"formula": "Ru2O5", "space_group": "C2/c", "property": "plasma frequency and Fermi velocity", "method": {"name": "r²SCAN", "program": "The DFT code and BoltzTraP2 26.3.1", "known_error": "In our tests on 28 metals, its plasma frequencies missed the measured ones by 13% in the median and were mostly too high, most of all in the magnets Fe and FeSn, at 1.7 and 2.6 times the measured."}, "notes": ["BoltzTraP2 interpolated the bands from 6148 irreducible k-points. The sums over the Fermi surface are at 300 K, without spin–orbit coupling. The plasma frequency is Drude's, unscreened. All electrons are taken to have one mean free path λ, which isn't calculated. Correlations that make electrons heavier are left out.", "These are the figures of the magnetic order that is given, and can change much with that order.", "The remaining notes are on the crystal's structure and ground state.", "Without a U, r²SCAN can turn an insulating oxide or halide with moments into a metal.", "r²SCAN can give a metal moments that are too large, or that the real one lacks, and can choose the wrong order."], "caution": "Some of these results are doubtful; see the notes after them.", "values": {"plasma_frequency_eV": 0.47, "rms_fermi_velocity_1e5_m_per_s": 1.56, "resistivity_times_mean_free_path_1e-16_ohm_m2": 406, "lowest_plasma_frequency_eV": 0.28, "highest_plasma_frequency_eV": 0.66, "resistivity_times_mean_free_path_along_best_axis_1e-16_ohm_m2": 227, "resistivity_times_mean_free_path_along_worst_axis_1e-16_ohm_m2": 812}, "structure": {"cell": {"a": 12.233, "b": 4.71, "c": 5.26, "beta": 102.38}, "sites": [["Ru", "8f", 0.1407, 0.2443, 0.2817], ["O", "4e", 0, 0.413, 0.25], ["O", "8f", 0.1019, 0.0674, 0.9633], ["O", "8f", 0.201, 0.4179, 0.6335]], "relaxed_in": "r²SCAN", "starting_structure": "a calculated one from the Alexandria database"}, "ground_state": {"method": "r²SCAN", "program": "dft", "energy_above_hull_meV_per_atom": 0, "magnetic_order": "antiferromagnetic"}, "notes_on_the_results": {"notes": ["The plasma frequency is 0.66 eV at 33° from a, 0.39 along b and 0.28 at 33° from the normal to the ab plane, with a root mean square of 0.47.", "The resistivity times λ is 227 × 10⁻¹⁶ Ω m² at 36° from a, 566 along b and 812 at 36° from the normal to the ab plane, with a harmonic mean of 406.", "In this method it has few carriers, whose number rests on a slight overlap of the bands, so these figures are only rough.", "The remaining notes are on the crystal's structure and ground state.", "The ground state leaves out spin–orbit coupling, which is strong on Ru, and can change or remove the moments, and with them the order and any gap."]}, "run_times": {"this_property": ["r²SCAN single point with band energies, 16 runs (14 atoms, 672 k-points, spin-polarised): from 43 s (bands at 769 k-points) to 67 s (bands at 320 k-points) on 16 vCPUs (AMD EPYC), summing to 14 min.", "BoltzTraP2, band interpolation and Boltzmann transport, 3 runs (14 atoms, 10 bands): from 4 s (272 irreducible k-points) to 28 s (2,188 irreducible k-points) on 4 vCPUs (Intel Xeon), summing to 37 s.", "BoltzTraP2, band interpolation and Boltzmann transport (14 atoms, 10 bands, 6,148 irreducible k-points): 2.0 min on 32 vCPUs (AMD EPYC).", "Together these used 4.7 vCPU-hours."]}}